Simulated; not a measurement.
{"formula": "CuAuO2", "space_group": "C2/m", "property": "magnetic moments under pressure", "method": {"name": "r²SCAN, from cells of slightly less and more volume with the shape and atoms relaxed, at 0 K", "program": "dft", "known_error": "In our tests of r²SCAN on three strongly magnetic metals, the net moment's fall with pressure was within 12% of the measured one in two of them, but three times too small in YFe₂, and in 29 crystals whose d ln m/d ln V was 1 or more, another meta-GGA found no magnetic order in half, and typically differed by a factor of two in the rest."}, "notes": ["The values leave out spin–orbit coupling.", "The remaining notes are on the crystal's structure and ground state.", "r²SCAN binds monovalent Cu in oxides too weakly against divalent Cu and the metal, by about 0.1 eV for each Cu atom in our test against measurement. So it makes Cu₂O unstable against CuO and Cu, though the real one is stable.", "Without a U, r²SCAN can turn an insulating oxide or halide with moments into a metal.", "r²SCAN can give a metal moments that are too large, or that the real one lacks, and can choose the wrong order."], "caution": "Some of these results are doubtful; see the notes after them.", "structure": {"cell": {"a": 6.045, "b": 2.787, "c": 6.08, "beta": 97.59}, "sites": [["Cu", "2a", 0, 0, 0], ["Au", "2d", 0, 0.5, 0.5], ["O", "4i", 0.4102, 0, 0.1716]], "relaxed_in": "r²SCAN", "starting_structure": "a calculated one from the Materials Project"}, "values": {"log_moment_slope_with_log_volume": 0.28, "hydrostatic_bulk_modulus_GPa": null}, "ground_state": {"method": "r²SCAN", "program": "dft", "energy_above_hull_meV_per_atom": 24, "magnetic_order": "ferromagnetic", "kind_of_order_is_decided_in_this_method": false}, "notes_on_the_results": {"notes": ["With 2% less and more volume (steps of 0.02 in ln V), and the shape and atoms relaxed, in the same magnetic order, the pressure changes by +1.16 and −0.93 GPa, which is a bulk modulus of 52.1 GPa. Each 1% of volume changes a by 0.93%, b by 0.04% and c by 0.04%, and the angles too. Since layers, chains and molecules are too easily squeezed without dispersion forces, that modulus can't be trusted, and nor can a slope per GPa, so neither counts as a result.", "The integral of the spin density's size, which is 0.09 μB per atom, changes by −0.34% when squeezed and by +0.76% when stretched, so d ln m/d ln V is 0.28. The net moment changes by −0.002 and +0.003 μB per formula unit.", "The remaining notes are on the crystal's structure and ground state.", "The crystal lies 24 meV per atom above another structure of this formula, one built by analogy with a form of AgCuO₂, in space group P6_3/mmc.", "The magnetic order is undecided, since the lowest states are too close to rank with confidence."]}, "run_times": {"this_property": ["r²SCAN relaxation in a fixed cell, 7 runs (4 atoms, 4,356 k-points, spin-polarised): from 23 s (1 step) to 52 s (4 steps) on 16 vCPUs (AMD EPYC), summing to 4.6 min."]}}